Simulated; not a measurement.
{"formula": "Ba2TiO4", "space_group": "P2_1/c", "property": "relaxed structure and ground state", "method": {"name": "optB88-vdW", "program": "VASP 6.6.1", "in_general": "The crystal is relaxed with density functional theory in VASP, a plane-wave PAW code, using optB88-vdW, a nonlocal van der Waals functional, with spin. DFT starts from a learned potential's guess (PET-MAD or PET-OMat) where that lies near the starting structure, and from the starting structure too where the guess goes far. A few collinear magnetic orders are tried wherever a moment survives, and the relaxation keeps the starting symmetry unless such an order lowers it. All this is at 0 K, for perfectly ordered crystals, without zero-point energy, spin–orbit coupling or a Hubbard U. VASP gives the energies, forces and stresses, and our own optimiser moves the atoms and the cell, with the stress corrected for the finite cutoff."}, "values": {"volume_Å3_per_atom": 17.76, "density_g_per_cm3": 5.16, "formation_energy_eV_per_atom": -3.322, "band_gap_eV": 4.28, "least_direct_gap_eV": 4.4, "magnetic_order": "none"}, "structure": {"cell": {"a": 6.146, "b": 7.686, "c": 11.868, "beta": 117.49}, "sites": [["Ba", "4e", 0.0255, -0.0006, 0.301], ["Ba", "4e", 0.3075, 0.1582, 0.075], ["Ti", "4e", 0.3435, 0.7201, 0.0828], ["O", "4e", 0.1414, 0.6743, 0.6374], ["O", "4e", 0.2587, 0.6809, 0.427], ["O", "4e", 0.2799, 0.0101, 0.566], ["O", "4e", 0.3322, 0.239, 0.8108]], "relaxed_in": "optB88-vdW", "starting_structure": "a measured one from the Crystallography Open Database", "before_relaxation": {"space_group": "P2_1/c", "cell": {"a": 6.096, "b": 7.681, "c": 11.902, "beta": 117.77}, "sites": [["Ba", "4e", 0.0285, 0.0002, 0.3006], ["Ba", "4e", 0.31, 0.1588, 0.0754], ["Ti", "4e", 0.3413, 0.7202, 0.0824], ["O", "4e", 0.1445, 0.6757, 0.6396], ["O", "4e", 0.2505, 0.6801, 0.4267], ["O", "4e", 0.2872, 0.0066, 0.569], ["O", "4e", 0.3333, 0.2366, 0.8143]]}}, "measured": ["Measured at an unlisted temperature: a = 6.096 Å, b = 7.681 Å, c = 11.902 Å and β = 117.77° (Wu and Brown, Acta Crystallographica B 29, 2009, 1973; COD 2107242). The relaxed volume is 0.9% larger. In the measured cell, the relaxed fractional coordinates put every atom within 0.05 Å of its measured place."], "notes_on_the_results": {"notes": ["Relaxed Ba₂TiO₄: space group P2_1/c, 28 atoms in the primitive cell, 17.76 Å³ per atom, 5.16 g/cm³", "Neighbours: Ba1 has 8 O at 2.69 to 2.96 Å. Ba2 has 8 O at 2.55 to 3.47 Å and 1 Ti at 3.37 Å [2 more O at 3.65 to 3.76 Å]. Ti has 4 O (1 at 1.80, 2 at 1.83 and 1 at 1.84 Å) [TiO₄ tetrahedron, angles 104 to 112°]. O1 has 1 Ti at 1.83 Å and 4 Ba at 2.71 to 2.97 Å. O2 has 1 Ti at 1.84 Å and 5 Ba (4 at 2.68 to 3.08 and 1 at 3.47 Å). O3 has 1 Ti at 1.80 Å and 3 Ba (1 at 2.55, 1 at 2.79 and 1 at 2.96 Å). O4 has 1 Ti at 1.83 Å and 4 Ba (3 at 2.69 to 2.84 and 1 at 3.27 Å). The shortest Ba–Ba distance is 3.91 Å.", "Formation energy: −3.322 eV per atom, from bcc Ba (space group Im-3m), hcp Ti (space group P6_3/mmc) and O₂ molecules.", "Magnetism: no moments survive from a start with parallel spins.", "Band gap (optB88-vdW): 4.28 eV, indirect, from the zone-boundary point k = (0.5, 0, 0) to Γ. The least direct gap is 4.40 eV, at Γ. Here k is in the reciprocal axes of the conventional cell."]}, "run_times": {"this_calculation": ["VASP, optB88-vdW single point, 2 runs (28 atoms): 2.9 min (12 k-points, spin-polarised, light settings) and 4.9 min (40 k-points) on 32 vCPUs (AMD EPYC).", "The learned potential PET-OMat, finite-difference Hessian to precondition DFT's relaxation (28 atoms): 19 s on 4 vCPUs (AMD EPYC).", "VASP, optB88-vdW relaxation (28 atoms, 12 k-points, 5 steps): 8.4 min on 32 vCPUs (AMD EPYC).", "VASP, optB88-vdW single point with band energies (28 atoms, 24 k-points, bands at 104 k-points): 24 min on 32 vCPUs (AMD EPYC).", "Together these used 21 vCPU-hours."]}}